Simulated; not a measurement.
{"formula": "TiPt5", "space_group": "Cmmm", "property": "optical response and colour of a metal", "method": {"name": "r²SCAN", "program": "dft", "known_error": "In our tests on 21 metals, its reflectance near 633 nm missed the measured one by 4 percentage points in the median, but by 19 to 28 in copper, TiN and AuAl₂, and in an earlier test by 38 in VN."}, "notes": ["The spectrum is that of independent particles, without local fields or spin–orbit coupling. The free electrons' damping isn't calculated, but taken as 0.1 eV. The transitions between bands are smeared by 0.1 eV, and their lifetimes, which would smooth peaks and dips, are left out.", "A reflectance is a flat surface's at normal incidence, and the colour is that of its mirror reflection in daylight. They and ε are means over polarisations. The film is free-standing and has that mean ε, and the sunlight is AM1.5G. The sphere is far smaller than the wavelength, and a value for a range is a mean over photon energy.", "The lowest plasmon is taken as the first energy at which ε₁ rises through zero with an ε₂ under 2, or under 5 if that zero is sharp."], "structure": {"cell": {"a": 3.878, "b": 11.821, "c": 3.964}, "sites": [["Ti", "2a", 0, 0, 0], ["Pt", "2c", 0.5, 0, 0.5], ["Pt", "4i", 0, 0.3415, 0], ["Pt", "4j", 0, 0.165, 0.5]], "relaxed_in": "r²SCAN", "starting_structure": "a calculated one from the Alexandria database"}, "values": {"unscreened_plasma_energy_of_free_electrons_eV": 4.73, "least_unscreened_plasma_energy_over_polarisations_eV": 3.91, "polarisation_of_plasmon_and_onset": "along a", "lowest_plasmon_eV": null, "interband_onset_eV": null, "reflectance_percent": {"450 nm": 65, "550 nm": 66, "633 nm": 67, "650 nm": 66}, "permittivity_at_633_nm": {"ε1": -3.0, "ε2": 45}, "interband_ε2": {"0.5 eV": 103, "0.75 eV": 49, "1 eV": 39, "1.25 eV": 36, "1.5 eV": 37, "2 eV": 43, "3 eV": 22, "5 eV": 5.8}, "plasmonic_quality_−ε1/ε2_at_633_nm": 0.07, "colour_CIELAB": {"L*": 85, "a*": 0, "b*": 1, "C*": 1}, "sunlight_absorbed_by_an_opaque_piece_percent": 34, "daylight_through_a_10_nm_film_percent": 10, "width_of_hyperbolic_range_eV": 0.0, "absorption_of_a_small_sphere_in_water_um2_per_um3": {"400 to 700 nm": 8.6, "700 to 1350 nm": 3.5}, "mean_interband_ε2_from_800_to_2500_nm": 46}, "ground_state": {"method": "r²SCAN", "program": "dft", "energy_above_hull_meV_per_atom": 0, "magnetic_order": "none"}, "notes_on_the_results": {"notes": ["The free electrons' plasma energy is 4.73 eV (5.1 along a, 3.9 along b and 5.1 along c). The plasmon is given for light polarised along a, where the crystal conducts best. That polarisation's ε₁ first rises through zero at 1.20 eV, but with an ε₂ of 35 that is too damped to count as a plasmon. That polarisation has no plasmon up to 24 eV.", "Up to 8 eV, the mean ε₂ of the transitions between bands has a local peak of 47 at 1.9 eV. For light polarised along a, the ε₂ of the transitions between bands is already over 1 at 0.3 eV, the lowest energy that is looked at, so no onset is given.", "The absorption of a small sphere of it in water has no strong, clear peak between 0.5 and 5 eV, but rises to 89 μm² per μm³ by 5 eV. The sphere's plasmon needs ε₁ near −3.5 and a small ε₂.", "From 0.88 eV to 1.58 eV, ε₁ is negative for one polarisation and positive for another. But to count as hyperbolic it has to be larger in size than ε₂ in both, and no such range is 0.05 eV wide. Within that stretch it comes nearest at 1.16 eV, where ε is −2.2 + 35i along a, 10 + 41i along b and −8.8 + 37i along c."]}, "run_times": {"this_property": ["r²SCAN single point with independent-particle optics (6 atoms, 648 k-points, 59 empty bands): 24 min on 4 vCPUs (AMD EPYC)."]}}